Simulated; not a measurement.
{"what": "the Ge 2p and O 1s XPS lines at a defect", "defect": "a dangling bond on Ge, backed by two Si and one Ge", "place": "1.4 Å into the Si₀.₇₅Ge₀.₂₅ from interface 1, relaxed Si₀.₇₅Ge₀.₂₅(001) under SiO₂", "stack": "SiO₂ on relaxed Si₀.₇₅Ge₀.₂₅(001)", "series": ["XPS lines: the dangling bond left at site 107 in a stack of SiO₂ on relaxed Si₀.₅Ge₀.₅(001), and in stacks of the same bonding, by the channel's share of Ge", "XPS lines: the dangling bonds of one stack, in a stack of SiO₂ on relaxed Si₀.₇₅Ge₀.₂₅(001)"], "model": "The clean cell has 212 atoms and is 11.0 × 11.0 Å in the plane. It repeats 18 Å of Si₀.₇₅Ge₀.₂₅ and 12 Å of amorphous SiO₂, with no vacuum. In the plane the Si₀.₇₅Ge₀.₂₅ has r²SCAN's lattice constant (a = 5.495 Å). The alloy is ordered, but its atoms that bond to the film's anions are all Si, and those that bear H are Ge. Its band edges are those of a 16-atom cell of another order, which in r²SCAN lay within 0.06 eV (about 10% of the gap) of the mean of six random 64-atom ones. The film is one small, fully bonded network of about 2.3 g/cm³, which stands in for the glass. The channel's atoms with one, two and three bonds to O number 5, 2 and 1 at interface 1, and 4, 3 and 2 at interface 2. The cell has the bonds of a model of SiO₂ on relaxed Si₀.₅Ge₀.₅(001). That is one of 48 networks that were annealed by switching bonds under a model of springs, with four H atoms on chosen sorts of site. The learned potential PET-MAD relaxed the lowest, and r²SCAN chose among eight for a low energy, a clean gap, a small field in the channel and a usual density. The cell was aged until 47 anneals and pushes with PET-MAD proposed nothing that r²SCAN put 0.01 eV lower. r²SCAN then relaxed its atoms and its period. A real interface has many local structures, and this is only one. The alloy's order has two planes of pure Si and two of half Ge in turn, which a trend with depth will follow.", "method": "XPS binding energies by ΔSCF in VASP 6.6.1, with plane waves to 420 eV and PAW potentials, in the screened hybrid HSE06, the meta-GGA r²SCAN and the GGA PBEsol, each self-consistent. A binding energy is the total energy with one core electron taken from one atom, less the ground state's, with the atoms held. The valence electrons relax about the hole. The hole is spherical and has no spin, and the other core electrons are frozen, so there are no multiplets, spin–orbit splittings, satellites or widths. The structures were relaxed beforehand in our DFT code's HSE06. The runs have the one k-point (¼, ¼, ¼). The electron leaves the cell, and the hole's periodic images are removed by this study's own solution of Komsa and Pasquarello's model, with the layers' calculated optical permittivities. That leaves a lone hole at its nearest interface, with the thick layer on each side going on for ever, and with any layer of under 8.5 Å between them as it is. No layer has free carriers. The defect has the lowest form that a search found near its site, from starts that were built by rule or proposed by learned potentials. It's named as it was built, and its bonds show what it became. Only a few of the added and near atoms have a hole. Most near ones were picked for a bond to an added atom or for the largest change of their potential in our DFT code, so they aren't typical. Each charge has the spin that a search for lower electronic states found in our DFT code, and keeps it with the hole. Of the charges that stayed at the defect, those given are up to three that HSE06 has lowest as the Fermi level crosses the gap of Si₀.₇₅Ge₀.₂₅, with the one at its top, and the neutral one of a bare O vacancy. None under −4 was tried, and those over +4 only for some impurities and added protons. The defect's own images are removed by that model too, with static permittivities, and its cell is lined up with the clean stack at the far atoms. The PAW files are Ge_d_GW, H, O and Si_GW. VASP's warning from BRMIX comes once, as a charged cell's run starts from neutral atoms' densities, and is harmless there. Where mixing didn't settle, a run went on by direct minimisation, and any error from FEXCP is that first try's.", "known_errors": "Against measurements, this study's HSE06 values (r²SCAN's at metals) were off on average by 0.32 eV (28.4%) in 55 shifts of atoms at interfaces or defects (with the right sign in 50 of the 51 of 0.3 eV or more), 0.33 eV (12.1%) in 16 shifts between layers (with the right sign in 16 of the 16 of 0.3 eV or more) and 0.42 eV (42% of a typical shift of 1 eV) in 38 lines counted from another element's or from a metal's Fermi level. Our marks are 25% with nine right signs in ten for each of the first two groups, and 0.5 eV for the third. By those, the first misses. Without GeO₂'s values, whose miss led us to change Ge's PAW file, the first group was 0.29 eV (26.6%) off, and the first misses. 49 more measured values have no calculated one. A measured peak's assignment to a bonding is itself often inferred, and some were measured on another shell, as Ga's and Ge's 3d. Of the shifts in the first two groups, Ge's 5 were 0.70 eV (39%) off, too small; O's 12 were 0.50 eV (32.1%) off. As a test of the frozen core, HSE06's shifts between gas molecules were set against all-electron ΔSCF in PySCF: Ge 2p was, on average over 4 shifts, 0.04 eV (1%) too large; O 1s was, on average over 15 shifts, 0.02 eV (1%) off. In r²SCAN, a cell of twice the area moved six shifts in three clean stacks by up to 0.04 eV (4% of a shift of 1 eV), and a 4 × 4 mesh of k-points by up to 0.01. A shift between two layers includes this model's interface dipole. Its error can only be judged from the band offsets, which have the functional's own error too. Over this study's defects the size checks average 0.02, 0.03 and 0.07 eV at charges 0, ±1 and ±2 (about 9, 3 and 6% of the initial-state changes), though far-reaching forms have none. At ±3 and ±4, where few have one, the correction for the defect's images averages 0.4 eV (25%). No higher charge has one, so those are the least sure. ", "notes": ["An unpaired electron splits the lines of the atoms that it lies on, and the values are of the mean.", "No value is given where it wasn't run, as r²SCAN's hole had drawn electrons into an empty level. That is so in HSE06 for Ge100 in charge +1 and Ge100 in charge 0.", "No value is given where the hole pulls an empty level under the filled ones, and draws electrons into it, which sudden photoemission need not do. That is so in r²SCAN and PBEsol for Ge100 in charge +1, O195 in charge +1 and Ge100 in charge 0."], "conventions": "A shift is positive where the binding energy is higher, and counts from a layer's mean line in the clean stack: Ge 2p from that of the Si₀.₇₅Ge₀.₂₅ and O 1s from that of the amorphous SiO₂. A mean line is that of the layer's regular inner atoms, with their mean initial state and the mean screening of up to three of them. A shift's initial-state part is that of the core's Kohn–Sham level in the ground state, and its final-state part is the rest, which comes from how the hole is screened. Each binding energy is calculated as a difference from the same line in a gas, and put on an absolute scale by the measured O 1s at 539.9 eV in H₂O (as given in Huang, J. Chem. Theory Comput., 20, 7990, 2024). A shift uses no measured value. The valence edge of Si₀.₇₅Ge₀.₂₅ is its bulk's, at the layer's middle in the clean stack, in each functional's own bands, and a crystal's includes spin–orbit coupling. Its distance from this cell's last filled level is our DFT code's, with r²SCAN's for PBEsol. A measurement from the Fermi level is higher by that level's height over the edge. An IAO charge is an atom's charge in our DFT code's intrinsic atomic orbitals, in HSE06, without the hole. Atoms keep their numbers in the clean stack. A depth counts from the plane that divides two layers, which an interface's own atoms can lie on either side of. Both interfaces are relaxed Si₀.₇₅Ge₀.₂₅(001) under SiO₂. Added atoms follow the last. A change is an atom's binding energy with the defect, less its own in the clean stack. Places in Å count from the defect's centre, with z across the layers. A size check is what a cell of twice the area, relaxed again, would add to a line's initial-state part, going by the potential at that atom in our DFT code's HSE06. The values don't include it.", "mean_lines_of_the_clean_stack": [{"line": "Ge 2p", "layer": "Si₀.₇₅Ge₀.₂₅", "inner_atoms": 16, "of_which_a_hole_counts_in_the_mean": 1, "shift_eV": "the zero", "Ge 2p binding energy from the valence edge of Si₀.₇₅Ge₀.₂₅, less that of gaseous GeH₄ from the vacuum, eV": {"HSE06": -7.95, "r²SCAN": -7.83, "PBEsol": -7.59}, "standard_deviation_of_their_initial_state_shifts_in_PBEsol_eV": 0.03, "slope_of_the_layer's_initial_state_shifts_along_z_in_PBEsol_eV_per_nm": 0.02, "part of the line that is screening by the other layers, in the continuum model, eV": 0.03}, {"line": "O 1s", "layer": "amorphous SiO₂", "inner_atoms": 32, "of_which_a_hole_counts_in_the_mean": 3, "shift_eV": "the zero", "O 1s binding energy from the valence edge of Si₀.₇₅Ge₀.₂₅, eV": {"HSE06": 532.67, "r²SCAN": 532.96, "PBEsol": 533.11}, "standard_deviation_of_their_initial_state_shifts_in_PBEsol_eV": 0.12, "slope_of_the_layer's_initial_state_shifts_along_z_in_PBEsol_eV_per_nm": -0.06, "part of the line that is screening by the other layers, in the continuum model, eV": -0.21}], "the_same_atoms_in_the_clean_stack": [{"atom": "Ge100", "place": "1.4 Å into the Si₀.₇₅Ge₀.₂₅ from interface 1", "bonds_angstrom": {"H107": 1.52, "Si92": 2.347, "Si97": 2.409, "Ge93": 2.424}, "iao_charge": 0.01, "Ge 2p shift, eV": {"HSE06": -0.17, "r²SCAN": -0.16, "PBEsol": -0.17}, "parts_of_PBEsol's_shift_eV": {"initial_state": -0.31, "final_state": 0.14}}, {"atom": "O195", "place": "0.4 Å into the amorphous SiO₂ from interface 1", "bonds_angstrom": {"Si117": 1.621, "Si97": 1.678}, "bond_angles_degrees": [117], "iao_charge": -0.9, "O 1s shift, eV": {"HSE06": -1.37, "r²SCAN": -1.38, "PBEsol": -1.36}, "parts_of_PBEsol's_shift_eV": {"initial_state": -0.14, "final_state": -1.22}}], "with_the_defect": [{"charge": "+1", "net_spin_moment_mu_B": 0, "Fermi levels at which our DFT code's HSE06 has it lowest of the charges that stayed at the defect, in eV over the valence edge of Si₀.₇₅Ge₀.₂₅ where that layer comes nearest, in a gap of 1.01 eV": [0.0, 0.16], "place": "1.8 Å into the Si₀.₇₅Ge₀.₂₅ from interface 1", "atoms_with_a_hole": [{"atom": "Ge100", "which": "0.0 Å from the defect's centre", "place": "1.8 Å into the Si₀.₇₅Ge₀.₂₅ from interface 1", "bonds_angstrom": {"Si92": 2.339, "Ge93": 2.402, "Si97": 2.415}, "bond_angles_degrees": [107, 116, 129], "iao_charge": 0.22, "size_check_eV": 0.02}, {"atom": "O195", "which": "3.1 Å from the defect's centre", "place": "0.4 Å into the amorphous SiO₂ from interface 1", "bonds_angstrom": {"Si117": 1.629, "Si97": 1.67}, "bond_angles_degrees": [116], "iao_charge": -0.89, "O 1s shift, eV": {"HSE06": -0.85}, "change_eV": {"HSE06": 0.52}, "size_check_eV": 0.02}], "near_atoms_angstrom": {"Ge100": [0.0, 0.0, 0.0], "Si92": [-1.05, -1.97, -0.7], "Ge93": [2.1, 0.94, -0.69], "Si97": [-1.74, 1.59, 0.5], "O195": [-1.78, 1.29, 2.15], "Si82": [0.55, 2.3, -2.02], "Si83": [-2.29, -0.51, -2.13], "O183": [0.68, 2.11, 2.28], "Si74": [-0.83, 0.87, -3.36], "O201": [2.56, -1.9, 1.78], "Si90": [-0.87, 3.56, -0.58], "Ge89": [-3.65, 0.84, -0.67], "Si117": [-0.74, 2.16, 3.06], "Si84": [0.41, -3.28, -2.0], "Si99": [-2.85, -2.61, 0.7], "Si87": [3.31, -0.57, -2.05], "O156": [1.2, -0.77, 3.73]}, "PBEsol's initial-state changes of the near atoms' lines, with no hole, eV": {"Ge100 2p": 1.29, "Si92 2p": 0.64, "Ge93 2p": 0.56, "Si97 2p": 0.51, "O195 1s": 0.51, "Si82 2p": 0.48, "Si83 2p": 0.57, "O183 1s": 0.39, "Si74 2p": 0.36, "O201 1s": 0.24, "Si90 2p": 0.32, "Ge89 2p": 0.35, "Si117 2p": 0.39, "Si84 2p": 0.35, "Si99 2p": 0.42, "Si87 2p": 0.32, "O156 1s": 0.23}}, {"charge": "0", "net_spin_moment_mu_B": 1, "hirshfeld_spins_in_dft's_HSE06": {"Ge100": 0.52}, "Fermi levels at which our DFT code's HSE06 has it lowest of the charges that stayed at the defect, in eV over the valence edge of Si₀.₇₅Ge₀.₂₅ where that layer comes nearest, in a gap of 1.01 eV": [0.17, 0.79], "place": "1.4 Å into the Si₀.₇₅Ge₀.₂₅ from interface 1", "atoms_with_a_hole": [{"atom": "Ge100", "which": "0.0 Å from the defect's centre", "place": "1.4 Å into the Si₀.₇₅Ge₀.₂₅ from interface 1", "bonds_angstrom": {"Si92": 2.353, "Si97": 2.409, "Ge93": 2.425}, "bond_angles_degrees": [101, 109, 120], "iao_charge": -0.04, "size_check_eV": 0.0}, {"atom": "O195", "which": "3.0 Å from the defect's centre", "place": "0.4 Å into the amorphous SiO₂ from interface 1", "bonds_angstrom": {"Si117": 1.621, "Si97": 1.679}, "bond_angles_degrees": [116], "iao_charge": -0.9, "O 1s shift, eV": {"HSE06": -1.4, "r²SCAN": -1.41, "PBEsol": -1.39}, "parts_of_PBEsol's_shift_eV": {"initial_state": -0.13, "final_state": -1.26}, "change_eV": {"HSE06": -0.03, "r²SCAN": -0.03, "PBEsol": -0.03}, "parts_of_PBEsol's_change_eV": {"initial_state": 0.01, "final_state": -0.04}, "size_check_eV": 0.0}], "near_atoms_angstrom": {"Ge100": [0.0, 0.0, 0.0], "Si92": [-1.13, -1.76, -1.09], "Si97": [-1.76, 1.64, 0.16], "Ge93": [1.93, 1.03, -1.04], "O195": [-1.93, 1.49, 1.82], "O183": [0.56, 2.32, 1.98], "O201": [2.5, -1.77, 1.45], "Si82": [0.47, 2.42, -2.38], "Si83": [-2.39, -0.38, -2.51], "O156": [1.15, -0.6, 3.41], "Si117": [-0.87, 2.33, 2.73], "Si99": [-2.91, -2.46, 0.3], "Si90": [-0.96, 3.65, -0.94], "Si84": [0.3, -3.12, -2.36], "Si74": [-0.92, 1.01, -3.72], "Ge89": [-3.7, 0.98, -1.04], "Si87": [3.2, -0.42, -2.41]}, "PBEsol's initial-state changes of the near atoms' lines, with no hole, eV": {"Ge100 2p": 0.09, "Si92 2p": 0.08, "Si97 2p": 0.0, "Ge93 2p": 0.04, "O195 1s": 0.01, "O183 1s": 0.02, "O201 1s": 0.0, "Si82 2p": 0.05, "Si83 2p": 0.07, "O156 1s": -0.01, "Si117 2p": 0.0, "Si99 2p": 0.01, "Si90 2p": 0.0, "Si84 2p": 0.02, "Si74 2p": -0.01, "Ge89 2p": 0.0, "Si87 2p": 0.01}}, {"charge": "−1", "net_spin_moment_mu_B": 0, "Fermi levels at which our DFT code's HSE06 has it lowest of the charges that stayed at the defect, in eV over the valence edge of Si₀.₇₅Ge₀.₂₅ where that layer comes nearest, in a gap of 1.01 eV": [0.79, 1.01], "place": "1.0 Å into the Si₀.₇₅Ge₀.₂₅ from interface 1", "atoms_with_a_hole": [{"atom": "Ge100", "which": "0.0 Å from the defect's centre", "place": "1.0 Å into the Si₀.₇₅Ge₀.₂₅ from interface 1", "bonds_angstrom": {"Si92": 2.396, "Si97": 2.45, "Ge93": 2.484}, "bond_angles_degrees": [91, 98, 105], "iao_charge": -0.24, "Ge 2p shift, eV": {"HSE06": -1.52, "r²SCAN": -1.49, "PBEsol": -1.3}, "parts_of_PBEsol's_shift_eV": {"initial_state": -1.31, "final_state": 0.01}, "change_eV": {"HSE06": -1.34, "r²SCAN": -1.33, "PBEsol": -1.13}, "parts_of_PBEsol's_change_eV": {"initial_state": -1.0, "final_state": -0.13}, "size_check_eV": -0.01}, {"atom": "O195", "which": "3.0 Å from the defect's centre", "place": "0.4 Å into the amorphous SiO₂ from interface 1", "bonds_angstrom": {"Si117": 1.614, "Si97": 1.69}, "bond_angles_degrees": [116], "iao_charge": -0.9, "O 1s shift, eV": {"HSE06": -1.98, "r²SCAN": -1.97, "PBEsol": -1.86}, "parts_of_PBEsol's_shift_eV": {"initial_state": -0.61, "final_state": -1.25}, "change_eV": {"HSE06": -0.61, "r²SCAN": -0.59, "PBEsol": -0.5}, "parts_of_PBEsol's_change_eV": {"initial_state": -0.47, "final_state": -0.03}, "size_check_eV": -0.02}], "near_atoms_angstrom": {"Ge100": [0.0, 0.0, 0.0], "Si92": [-1.16, -1.48, -1.49], "Si97": [-1.75, 1.7, -0.23], "Ge93": [1.73, 1.1, -1.4], "O195": [-2.05, 1.71, 1.43], "O183": [0.45, 2.57, 1.64], "O201": [2.49, -1.63, 1.11], "O156": [1.16, -0.41, 3.09], "Si117": [-0.99, 2.53, 2.34], "Si99": [-2.96, -2.27, -0.15], "Si123": [2.6, -0.94, 2.57], "Si82": [0.4, 2.57, -2.77], "Si83": [-2.47, -0.21, -2.93], "O182": [-2.77, -2.38, 1.52], "Si84": [0.19, -2.92, -2.76], "Si101": [3.21, 2.53, -0.12], "Si103": [3.04, -2.76, 0.04]}, "PBEsol's initial-state changes of the near atoms' lines, with no hole, eV": {"Ge100 2p": -1.0, "Si92 2p": -0.52, "Si97 2p": -0.49, "Ge93 2p": -0.54, "O195 1s": -0.47, "O183 1s": -0.36, "O201 1s": -0.27, "O156 1s": -0.29, "Si117 2p": -0.36, "Si99 2p": -0.36, "Si123 2p": -0.25, "Si82 2p": -0.36, "Si83 2p": -0.38, "O182 1s": -0.31, "Si84 2p": -0.34, "Si101 2p": -0.35, "Si103 2p": -0.23}}], "agreement_of_the_functionals_on_the_changes": {"margin": 0.1, "all methods": {"on_each_atom's_sign": {"agree": 2, "disagree": 0, "too_close_to_tell": 1}, "on_each_pair's_order": {"agree": 3, "disagree": 0}}, "r²SCAN against HSE06": {"on_each_atom's_sign": {"agree": 2, "disagree": 0, "too_close_to_tell": 1}, "on_each_pair's_order": {"agree": 3, "disagree": 0}, "mean_difference": 0.01, "mean_absolute_difference_as_percent_of_the_mean_size": 1.5, "mean_absolute_difference_in_changes_between_atoms_as_percent_of_their_mean_size": 1.5}, "PBEsol against HSE06": {"on_each_atom's_sign": {"agree": 2, "disagree": 0, "too_close_to_tell": 1}, "on_each_pair's_order": {"agree": 3, "disagree": 0}, "mean_difference": 0.107, "mean_absolute_difference_as_percent_of_the_mean_size": 16.2, "mean_absolute_difference_in_changes_between_atoms_as_percent_of_their_mean_size": 16.0}}, "median minutes for one hole on 32 CPUs, with each functional starting from the last one's orbitals": {"PBEsol": 3.8, "r²SCAN": 4.8, "HSE06": 23.1}, "run_times": ["single points of the ground state in VASP, in PBEsol, then r²SCAN, then HSE06, 4 runs (211 to 212 atoms): 1,857 to 4,171 s each on 32 vCPUs (AMD EPYC, Intel Xeon).", "single points with a core hole in VASP, in PBEsol, then r²SCAN, then HSE06, 10 runs (211 to 212 atoms): 1,260 to 3,001 s each on 32 vCPUs (AMD EPYC, Intel Xeon).", "single points with a core hole in VASP, in PBEsol, then r²SCAN, 2 runs (211 atoms): 698 to 1,558 s each on 32 vCPUs (AMD EPYC, Intel Xeon)."]}